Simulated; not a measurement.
{"formula": "Cu2MgTiS4", "space_group": "I-42m", "property": "point defect", "of": {"defect": "Cu on Mg's site"}, "method": {"name": "DD-RSH-CAM supercell at one k-point, with the atoms held where r²SCAN left them after a search in PBEsol, and corrected for its size", "program": "VASP 6.6.1, with our DFT code for the band gap and the permittivities, and pydefect 0.10.1 for the correction"}, "notes": ["Charges from +1 to −3 were calculated, in a supercell of 48 atoms whose images lie 10.1 Å apart. There, at one mean-value k-point, away from Γ, VASP relaxed 15 defect structures with PBEsol, and then, with r²SCAN, the best at each charge that the defect held. A relaxation stops, often at its first step in the second functional, once it is predicted to gain under 4 meV more in the first or 8 meV in the second, and that gain is counted. One that runs out of steps may have up to 50 meV left. The size correction (after Kumagai and Oba) uses a static permittivity of 11.0 to 13.0 by axis.", "The remaining notes are on the crystal's structure and ground state.", "r²SCAN puts Cu's and Ag's filled d levels too high, so such a compound's gap is typically 0.6 to 1.1 eV too narrow, and can close."], "caution": "Some of these results are doubtful; see the notes after them.", "structure": {"cell": {"a": 5.466, "c": 10.481}, "sites": [["Cu", "4d", 0, 0.5, 0.25], ["Mg", "2a", 0, 0, 0], ["Ti", "2b", 0, 0, 0.5], ["S", "8i", 0.2373, 0.2373, 0.3694]], "relaxed_in": "r²SCAN", "starting_structure": "a calculated one from the Alexandria database"}, "values": {"stable_charges": null, "transition_levels": null}, "ground_state": {"method": "r²SCAN", "program": "our DFT code", "energy_above_hull_meV_per_atom": 45, "magnetic_order": "none"}, "notes_on_the_results": {"notes": ["VASP then ran DD-RSH-CAM on three of the defect's structures and on the perfect cell, with the atoms held. Those are the states that were stable in r²SCAN or might become so, with any other spin that lay lowest in PBEsol but that neither of the two could hold, and the hybrid hasn't tested any other charge. The valence-band top is the perfect cell's highest level, moved by r²SCAN's step from its k-point to the true top, and the gap of 2.6 eV is DD-RSH-CAM's by our DFT code. DD-RSH-CAM's share of exact exchange falls from 100% at short range to 11% at long range, which is the inverse of the crystal's electronic permittivity, and is half way between at 0.4 Å. Where a band edge is made of d levels whose shell isn't full, DD-RSH-CAM's gap can be far too wide: by 1 to 3 eV in the monoxides from MnO to NiO (Liu et al., 2020, J. Phys.: Condens. Matter 32, 015502). In our tests it is 0.7 eV too wide in TiO₂, whose shell is empty, and in LiCoO₂, whose cobalt has no moment, it is 6.5 eV where HSE06 gives 4.2. In our tests DD-RSH-CAM gives Cu₂O its measured gap, but makes those of CuCl, CuBr and CuI 0.5 to 0.8 eV too wide.", "Its levels in DD-RSH-CAM aren't settled, since at a charge of +1 a carrier has a wide orbital, which in so small a cell gains up to 0.2 eV too much by exchange with itself.", "Counting from the valence-band top, the study from r²SCAN's energies, in HSE06's gap of 1.9 eV, has (0/−1) at 0.13 eV. That puts (0/−1) 1.82 eV below HSE06's conduction-band bottom. Not all of that study's levels are settled.", "These further numbers aren't settled. By DD-RSH-CAM's own states, at +1, 0 and −1, (+1/0) lies 0.08 eV above the valence-band top, and (0/−1) lies 1.25 eV above the valence-band top. The energy of so spread a hole depends on the cell. At its one k-point, the perfect crystal's highest filled level lies 0.10 eV below the valence-band top, and the hole gains up to 0.21 eV by exchange with itself."], "on_the_method": {"known_error": "This sort of defect wasn't checked systematically, but donors' levels deeper than 0.1 eV were 0.4 eV from measured ones on average, and anion vacancies' 0.2 eV."}}, "run_times": {"this_property": ["Our DFT code, r²SCAN DFPT permittivity and Born charges with their ground state (8 atoms, 147 k-points, further k-points of its own for the field's response): 13 s on 16 vCPUs (Intel Xeon).", "Our DFT code, RPA@r²SCAN dielectric matrix at one q-point with its ground state (8 atoms, 4 k-points, 653 empty bands, 150 eV screening cutoff): 14 s on 16 vCPUs (Intel Xeon).", "Our DFT code, DD-RSH-CAM single point (8 atoms, 5×5×5 k-mesh): 70 s on 16 vCPUs (Intel Xeon).", "Our DFT code, DD-RSH-CAM's screened stand-in single point with band energies (8 atoms, 5×5×5 k-mesh, bands at 4 k-points): 83 s on 16 vCPUs (Intel Xeon).", "Our DFT code, r²SCAN single point (8 atoms, 75 k-points): 9 s on 4 vCPUs (Intel Xeon).", "Our DFT code, HSE06 single point with band energies (8 atoms, 5×5×5 k-mesh, bands at 4 k-points): 45 s on 16 vCPUs (AMD EPYC).", "Our DFT code, r²SCAN single point with band energies (8 atoms, 147 k-points, bands at 4 k-points): 10 s on 4 vCPUs (Intel Xeon).", "Our DFT code, r²SCAN DFPT Γ-point phonons, permittivity and Born charges with their ground state (8 atoms, 147 k-points, further k-points of its own for the field's response): 55 s on 16 vCPUs (Intel Xeon).", "pydefect, finite-size charge corrections, 17 runs: 2 to 3 s each on 4 vCPUs (AMD EPYC), summing to 35 s.", "Its runs, timed or not, include those on the perfect crystal, and the semilocal search for the defect's structures."]}}